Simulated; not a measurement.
{"formula": "MgTi2Pt3", "space_group": "Cmmm", "property": "plasma frequency and Fermi velocity", "method": {"name": "r²SCAN", "program": "The DFT code and BoltzTraP2 26.3.1", "known_error": "In our tests on 28 metals, its plasma frequencies missed the measured ones by 13% in the median and were mostly too high, most of all in the magnets Fe and FeSn, at 1.7 and 2.6 times the measured."}, "notes": ["The sums over the Fermi surface are at 300 K, without spin–orbit coupling. The plasma frequency is Drude's, unscreened. All electrons are taken to have one mean free path λ, which isn't calculated. Correlations that make electrons heavier are left out.", "These are the figures of the magnetic order that is given, and can change much with that order.", "The remaining notes are on the crystal's structure and ground state.", "r²SCAN can give a metal moments that are too large, or that the real one lacks, and can choose the wrong order."], "caution": "Some of these results are doubtful; see the notes after them.", "values": {"plasma_frequency_eV": 2.53, "rms_fermi_velocity_1e5_m_per_s": 2.65, "resistivity_times_mean_free_path_1e-16_ohm_m2": 23.4, "lowest_plasma_frequency_eV": 2.14, "highest_plasma_frequency_eV": 2.75, "resistivity_times_mean_free_path_along_best_axis_1e-16_ohm_m2": 21.3, "resistivity_times_mean_free_path_along_worst_axis_1e-16_ohm_m2": 29.4}, "structure": {"cell": {"a": 4.074, "b": 12.192, "c": 7.455}, "sites": [["Mg", "4i", 0, 0.3295, 0], ["Ti", "2a", 0, 0, 0], ["Ti", "2d", 0, 0, 0.5], ["Ti", "4j", 0, 0.3355, 0.5], ["Pt", "4l", 0, 0.5, 0.2403], ["Pt", "8n", 0, 0.1639, 0.2524]], "relaxed_in": "r²SCAN", "starting_structure": "a calculated one from the Alexandria database"}, "ground_state": {"method": "r²SCAN", "program": "dft", "energy_above_hull_meV_per_atom": 32, "magnetic_order": "antiferromagnetic", "kind_of_order_is_decided_in_this_method": false}, "notes_on_the_results": {"notes": ["The plasma frequency is 2.75 eV along a, 2.67 along b and 2.14 along c, with a root mean square of 2.53. On their own k-mesh, these sums have 0.54 states per eV and atom at the Fermi level.", "The resistivity times λ is 21.3 × 10⁻¹⁶ Ω m² along b, 21.3 along a and 29.4 along c, with a harmonic mean of 23.4.", "A check of the slopes at some points suggests that the interpolation makes the plasma frequency about 4% too low.", "The remaining notes are on the crystal's structure and ground state.", "The magnetic order is undecided, since the lowest states are too close to rank with confidence."]}, "run_times": {"this_property": ["r²SCAN single point with band energies, 89 runs (24 atoms, 288 k-points, spin-polarised): from 68 s (bands at 50 k-points) to 3.1 min (bands at 293 k-points) on 16 vCPUs (AMD EPYC), summing to 3.8 h.", "BoltzTraP2, band interpolation and Boltzmann transport, 5 runs (24 atoms, 26 bands): from 4 s (50 irreducible k-points) to 26 s (1,840 irreducible k-points) on 4 vCPUs (AMD EPYC), summing to 52 s.", "BoltzTraP2, band interpolation and Boltzmann transport, 2 runs (24 atoms, 26 bands): 93 s (5,012 irreducible k-points) and 15 min (13,473 irreducible k-points) on 32 vCPUs.", "Together these used 70 vCPU-hours."]}}